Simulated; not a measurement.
{"fragment": "CHCCHC", "formula": "C4H2", "face": "Cu(111)", "about": "Part of a network of reactions for the thermal atomic layer deposition of Cu on itself. The slab was cut from the crystal at rev-vdW-DF2's lattice (a = 3.608 Å), and is 6.2 Å thick, with its lowest 50% of atoms held. In rev-vdW-DF2's tests of this slab with Cl, CO and an adatom, a finer k-mesh than the energies' moved an energy of adsorption by up to 0.02 eV (1.4%), a wider cell (where the site was the same) by 0.03 eV (2.2%), and more held layers by 0.04 eV (3.0%), where the percentages are of those energies' mean size.", "method": "Plane-wave PAW DFT. rev-vdW-DF2 made the structures and vibrations, from starts that learned potentials proposed, and r²SCAN+rVV10, optB88-vdW and RPBE are single points on those structures. optB88-vdW is close kin to rev-vdW-DF2, so their agreement shows little, and RPBE has no dispersion, so it binds large fragments too weakly. A star marks what is adsorbed. Each fragment is alone in its cell on a clean face, where a film that grows is crowded and rough. Energies are electronic, with no zero-point energy unless they say so. The slab is Cu64, with its lowest 32 atoms held, in a cell of 0.90 nm² by 22.5 Å, with a dipole correction. Its k-mesh is 2×2 shifted for structures and 4×4 shifted for energies, which are extrapolated from a Gaussian smearing of 0.2 eV. Each energy had a search for lower electronic states. rev-vdW-DF2's also tested for a magnet, and the other methods have spin only where it found one. Free molecules and solids were relaxed in rev-vdW-DF2 too, in cells and meshes of their own, and each method has one cutoff for them and the slab. Atoms count as bonded within 1.22 times the sum of their covalent radii plus 0.1 Å, and hollows of different stacking aren't told apart. Wavenumbers are with the slab held still, so by the reduced mass the stretch of a bond to one of its atoms is too low, by up to about half where that atom is much the lighter.", "search": "The learned potential PET-MAD relaxed 112 starts, which were made by docking it at random sites. It then tried 64 changes to the lowest. Another learned potential relaxed 144 more starts. DFT relaxed 5 of the proposed structures.", "known_errors": ["Against 9 binding energies of H, O and small molecules on Ru, Rh and Ir, derived from measurements, the mean absolute error was 0.33 eV (29% of the mean size) in rev-vdW-DF2, 0.49 (43%) in r²SCAN+rVV10, 0.33 (29%) in optB88-vdW and 0.29 (25%) in RPBE. In rev-vdW-DF2, all of them were too strong. RPBE's error is mostly that of NH₃ and two alkanes, which it binds too weakly or not at all. In rev-vdW-DF2, 7 differences between them of over 0.2 eV (0.61 on average) were 25% off, and 100% had the right sign. So rev-vdW-DF2 missed our pass mark (0.2 eV and 25%, with differences under 50% off and 85% right in sign). Trends between faces are barely tested. No measured case had a halogen, a precursor or a large ligand, or was on Mo or a compound.", "A random 75 early fragments were searched again, about three times as hard and from another seed. In rev-vdW-DF2 that found a state over 0.1 eV lower (3% of a mean formation energy) in 6 of them, by at most 0.8 eV. The larger ones among them had had about 50 to 65 starts on PET-MAD, where later ones have 112."], "first_starts_that_became_something_else_on_PET-MAD": {"[CH]1[C]2[CH][C]12*": 4, "CCHCHC*": 4, "[C]1[CH]2[C][CH]12*": 1}, "formation_energy_eV": {"reaction": "4 CH4(g) → CHCCHC* + 7 H2(g)", "rev-vdW-DF2": 7.48, "r²SCAN+rVV10": 7.73, "optB88-vdW": 7.56, "RPBE": 8.82, "range": "1.34 eV, 17% of their mean size (0.25 eV without RPBE)", "signs": "agree"}, "in_rev-vdW-DF2": {"bonded": "C to 3 Cu (×3); C to 1 Cu", "bonds_to_the_slab_Å": {"C1–Cu(s)": [1.92, 1.93, 2.07], "C2–Cu(s)": [2.15], "C4–Cu(s)": [2.09, 2.2, 2.25], "C5–Cu(s)": [2.13, 2.13, 2.13]}, "own_bonds_Å": {"C1–C2": 1.41, "C2–H3": 1.1, "C2–C4": 1.42, "C4–C5": 1.34, "C5–H6": 1.1}, "bader_charge_e": -0.98, "bader_charges_e": {"C1": -0.48, "C2": -0.01, "H3": 0.07, "C4": -0.37, "C5": -0.27, "H6": 0.1}, "work_function_eV": {"clean": 5.02, "with_it": 4.53}, "d_band_centre_of_the_bonded_atoms_when_clean_eV": -2.44, "largest_move_of_a_slab_atom_Å": 0.2, "wavenumbers_cm-1": "189 196 226 238 311 354 394 418 548 703 788 894 913 1142 1272 1566 2986 3013", "poses_and_their_eV_above_it_on_the_structures_mesh": [["C to 3 Cu (×3); C to 1 Cu", 0.0], ["C to 3 Cu (×3); C to 1 Cu", 0.05], ["C to 3 Cu; C to 1 Cu", 0.12], ["C to 3 Cu; C to 1 Cu (×2)", 0.16], ["C to 3 Cu; C to 1 Cu; C to 2 Cu", 0.44]], "structure_Å": "C1 0.00 0.00 1.30; C2 0.25 -1.19 2.02; H3 -0.42 -1.55 2.82; C4 1.30 -2.02 1.55; C5 2.39 -2.79 1.58; H6 3.01 -2.94 2.47; Cu(s) -0.12 -1.55 -0.06; Cu(s) -1.36 0.79 0.20; Cu(s) 1.22 0.83 0.05; Cu(s) 1.18 -3.76 0.12; Cu(s) 2.55 -1.35 0.02; Cu(s) 3.69 -3.62 0.10"}, "run_times": ["a search for a fragment's poses with the learned potential PET-MAD (70 atoms): 655 s on 16 vCPUs (Intel Xeon).", "relaxations with a learned potential, and not DFT (70 atoms): 26 s on one shared H100.", "rev-vdW-DF2 relaxation of a slab, 6 runs (64 to 70 atoms): 33 to 245 s each on 16 vCPUs (AMD EPYC, Intel Xeon).", "rev-vdW-DF2 single point on a slab, with a search for lower electronic states, 3 runs (64 to 70 atoms): 61 to 339 s each on 16 vCPUs (AMD EPYC, Intel Xeon).", "r²SCAN+rVV10 single point on a slab, with a search for lower electronic states, 2 runs (64 to 70 atoms): 156 to 264 s each on 16 vCPUs (AMD EPYC, Intel Xeon).", "optB88-vdW single point on a slab, with a search for lower electronic states, 2 runs (64 to 70 atoms): 51 to 68 s each on 16 vCPUs (AMD EPYC).", "RPBE single point on a slab, with a search for lower electronic states, 2 runs (64 to 70 atoms): 42 to 81 s each on 16 vCPUs (AMD EPYC, Intel Xeon).", "rev-vdW-DF2 force constants of an adsorbate by finite differences in the DFT code (70 atoms): 612 s on 16 vCPUs (AMD EPYC)."]}